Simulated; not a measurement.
{"formula": "Cs2MgH4", "space_group": "Pnma", "property": "electric field gradients and quadrupole couplings", "method": {"name": "r²SCAN", "program": "dft", "known_error": "In our tests on 74 crystals, 83 quadrupole couplings of various elements lay typically 10% from the measured ones, and within 25% four times in five, though small ones can be far off."}, "notes": ["The gradients are for atoms at rest. Vzz is the tensor's principal value of largest size. A coupling is the size of eQVzz/h, for the isotope's tabulated quadrupole moment Q (Stone, IAEA, INDC(NDS)-0833, 2021). A site's number counts its element's sites in the structure's order.", "Our tests had no ²H.", "The remaining notes are on the crystal's structure and ground state.", "The gap in r²SCAN is typically 20 to 30% too narrow, by our tests."], "structure": {"cell": {"a": 8.62, "b": 6.563, "c": 11.546}, "sites": [["Cs", "4c", 0.0139, 0.25, 0.1944], ["Cs", "4c", 0.3417, 0.25, 0.9078], ["Mg", "4c", 0.2666, 0.25, 0.5808], ["H", "4c", 0.1929, 0.25, 0.43], ["H", "4c", 0.4804, 0.25, 0.5902], ["H", "8d", 0.1873, 0.02, 0.6509]], "relaxed_in": "r²SCAN", "starting_structure": "a measured one, of the deuterated compound, from the Crystallography Open Database"}, "values": {"sites": {"Cs1": {"Vzz_1e21_V_per_m2": -3.0, "asymmetry": 0.78, "isotope": "133Cs", "quadrupole_coupling_size_MHz": 0.249, "highest_NQR_line_MHz": 0.05}, "Cs2": {"Vzz_1e21_V_per_m2": 2.41, "asymmetry": 0.26, "isotope": "133Cs", "quadrupole_coupling_size_MHz": 0.2, "highest_NQR_line_MHz": 0.043}, "Mg": {"Vzz_1e21_V_per_m2": 0.37, "asymmetry": 0.37, "Vzz_axis": "at 58° to the line to its nearest atom, an H", "isotope": "25Mg", "quadrupole_coupling_size_MHz": 1.8, "highest_NQR_line_MHz": 0.526}, "H1": {"Vzz_1e21_V_per_m2": 0.44, "asymmetry": 0.0, "isotope": "2H", "quadrupole_coupling_size_MHz": 0.03, "highest_NQR_line_MHz": 0.023}, "H2": {"Vzz_1e21_V_per_m2": 0.47, "asymmetry": 0.02, "isotope": "2H", "quadrupole_coupling_size_MHz": 0.033, "highest_NQR_line_MHz": 0.025}, "H3": {"Vzz_1e21_V_per_m2": 0.46, "asymmetry": 0.06, "isotope": "2H", "quadrupole_coupling_size_MHz": 0.032, "highest_NQR_line_MHz": 0.024}}}, "ground_state": {"method": "r²SCAN", "program": "dft", "energy_above_hull_meV_per_atom": 6, "magnetic_order": "none"}, "run_times": {"this_property": ["r²SCAN single point with electric field gradients (28 atoms, 72 k-points): 7 s on 16 vCPUs (AMD EPYC)."]}}